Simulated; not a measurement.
{"formula": "La2Re3B7", "space_group": "Pcca", "property": "orbital make-up of the electronic states", "method": {"name": "r²SCAN, with Löwdin's projections of the states", "program": "our DFT code", "known_error": "In our tests on 61 crystals, our DFT code and VASP agreed within 0.05 eV on a centre and 1 point on a share nine times in ten, but another choice of orbitals often changes a share by 10 to 60% of itself, and typically moves a centre by 0.1 eV, or by 0.3 for an early metal's d and 0.7 for a metal's p."}, "notes": ["Our DFT code projects the states on free atoms' orbitals, made orthogonal by Löwdin's method, and our own script averages over energy, so counts and shares are approximate.", "A shell's centre is the mean energy of the middle 80% of its filled states, over all its element's atoms, and its marks are the means around their 10% and 90% points. Its count includes its share of the bonds, so a formally empty shell has one too.", "Energies are from the Fermi level, and states are counted down to −12 eV, or −17 for La 5d and B 2p. A shell may have gaps between its marks, so its centre is a mean and needn't be a level. Weight in a distant band can pull a mark far out, and the centre too.", "Densities of states are of both spins, and are converged to about 5%, except beside narrow peaks and in dips. Those at the Fermi level are averaged over about 0.1 eV, so beside a steep edge they take in its tail.", "The rest of the states lies in shells that aren't named, such as most elements' outer s, or in no orbital, as between the atoms. Most metals' empty p shells aren't projected on, so their neighbours' counts and shares take in part of that weight.", "The d shell of La is wide enough to take in part of the neighbours' states, so its weight in the filled states and at the Fermi level can be too high.", "The f shell of La is empty in the free atom, so its count is mixed in from other states, and its weight in the filled states and at the Fermi level depends much on the projection.", "These states are calculated without spin–orbit coupling, which would split Re 5d."], "values": {"filled_shells": {"La 5d": {"electrons_per_atom": 2.0, "centre_eV": -3.31, "lower_mark_eV": -9.0, "upper_mark_eV": -0.7}, "La 4f": {"electrons_per_atom": 0.2, "centre_eV": -1.96, "lower_mark_eV": -5.9, "upper_mark_eV": -0.3}, "Re 5d": {"electrons_per_atom": 5.8, "centre_eV": -3.37, "lower_mark_eV": -7.0, "upper_mark_eV": -0.7}, "B 2p": {"electrons_per_atom": 2.4, "centre_eV": -4.56, "lower_mark_eV": -9.4, "upper_mark_eV": -1.4}}, "states_at_the_fermi_level_per_eV_per_atom": 0.24, "mean_states_per_eV_per_atom_in_ranges_from_the_fermi_level": {"−1.5 to 0 eV": 0.39, "−0.3 to 0 eV": 0.31, "0 to 0.3 eV": 0.19, "0 to 1.5 eV": 0.3}, "shares_at_the_fermi_level_percent": {"Re 5d": 59, "B 2p": 20, "La 5d": 11, "La 4f": 5, "the rest": 5}, "states_at_the_fermi_level_per_eV_per_atom_of_its_element": {"La 5d": 0.16, "La 4f": 0.068, "Re 5d": 0.56, "B 2p": 0.082}}, "structure": {"cell": {"a": 7.678, "b": 6.785, "c": 11.658}, "sites": [["La", "8f", 0.1764, 0.2363, 0.1779], ["Re", "4d", 0.25, 0, 0.4321], ["Re", "8f", 0.0909, 0.3948, 0.9195], ["B", "4c", 0, 0.6328, 0.25], ["B", "8f", 0.0328, 0.1043, 0.5406], ["B", "8f", 0.0402, 0.1236, 0.8171], ["B", "8f", 0.1291, 0.3032, 0.4615]], "relaxed_in": "r²SCAN", "starting_structure": "a measured one from the Crystallography Open Database"}, "ground_state": {"method": "r²SCAN", "program": "our DFT code", "energy_above_hull_meV_per_atom": 0, "magnetic_order": "none"}, "notes_on_the_results": {"notes": ["Within 1.5 eV of the Fermi level the density of states, per eV and atom and averaged over about 0.1 eV, is highest (0.50) at −0.65 eV. Within 1.5 eV of the Fermi level it is lowest (0.16) at +0.25 eV."]}, "run_times": {"this_property": ["Our DFT code, r²SCAN single point with density of states (48 atoms, 90 k-points, 540-point k-mesh for the density of states): 4.0 min on 16 vCPUs (AMD EPYC)."]}}